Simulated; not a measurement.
{"formula": "CdSnGeAsP", "space_group": "P1", "property": "lattice thermal conductivity", "of": {"temperature_K": 300}, "method": {"name": "the phonons' Boltzmann equation with three-phonon, four-phonon and isotope scattering but none by electrons, and wave-like tunnelling between branches, on forces from r²SCAN", "program": "The DFT code, phono3py 4.13 and FourPhonon 1.3, with our own scripts for the force constants", "known_error": "In our test of r²SCAN near 300 K on 44 crystals that are bonded in three dimensions, it lay typically 13% above single crystals' measured values and 50% above polycrystals', and one in ten was off by a factor of 2. None of those was a metal or a magnet, or held hydrogen."}, "notes": ["Sn and Ge are ordered here on sites with like surroundings, over which a real sample may mix them at random. The conductivity is the ordered model's. Scattering by disorder is left out, so the disordered alloy's may be several times lower, above all where it mixes unlike masses.", "The conductivity is a mean over directions, for the perfect lattice as it is at 0 K, whether or not that survives to this temperature.", "The force constants were fitted to the forces in 238 randomly displaced supercells, without the long-range forces of Born charges, which need a gap.", "In r²SCAN the crystal has no gap, or one of under 0.1 eV. Heat that electrons carry, which is most of a good metal's, is left out, and so is their scattering of phonons. In our test, InAs, InSb and black phosphorus, whose calculated gaps are under 0.1 eV, came within 13% of their measured conductivities. Cu, TiC and θ-TaN came within 15% of the lattice's part in published calculations that have that scattering, but W was 4 times as high. Al was about 2 to 3.5 times as high as published even without it. TiN, HfN, TaC and NbC, which were checked for their high values, were 4 to 9 times as high as published lattice parts.", "The strongest bonds set the cubic forces' share, which says little of a loosely held atom.", "The carriers' medians are weighted by the heat that each mode carries, and that of the free path needn't be the product of the other two. These medians follow whichever modes still carry the heat, so more scattering can raise them.", "Branches are counted from the lowest at each wavevector.", "The phonons' mesh has 2,717 wavevectors, and a listed mode's share of the heat is that of all its equivalent wavevectors together. The modes nearest Γ also stand for the longer waves that the mesh misses, so their shares, and those of the lowest frequencies, depend on the mesh.", "Tunnelling between branches is in the conductivity, and is left out of the shares of the heat and of the medians.", "The grains' walls are taken to scatter every phonon. The values by axis within one grain have the bulk crystal's tunnelling.", "The heat capacity and the diffusivity too are the vibrations' alone.", "The supercells' electrons are smeared by 0.2 eV, which weakens any anomaly that comes from the Fermi surface.", "Wavevectors q are in the reciprocal axes of the conventional cell.", "The values leave out spin–orbit coupling."], "caution": "The crystal's structure or ground state is in some doubt; see the notes after the results.", "structure": {"cell": {"a": 3.906, "b": 5.083, "c": 6.59, "alpha": 112.63, "beta": 90.16, "gamma": 91.12}, "sites": [["Cd", "1a", 0, 0, 0], ["Sn", "1a", 0.7587, 0.5155, 0.3243], ["Ge", "1a", 0.255, 0.2262, 0.7184], ["As", "1a", 0.2666, 0.8696, 0.3354], ["P", "1a", 0.7656, 0.5148, 0.7161]], "relaxed_in": "r²SCAN", "starting_structure": "a calculated one from the Alexandria database"}, "values": {"conductivity_W_per_m_K": 3.1, "conductivity_by_axis_W_per_m_K": {"a": 3.7, "b": 3.2, "c": 2.4}, "principal_conductivities_W_per_m_K": [2.3, 3.2, 3.7], "isotopically_pure_conductivity_W_per_m_K": 3.1, "conductivity_in_100_nm_grains_W_per_m_K": 1.9, "conductivity_by_axis_within_one_100_nm_grain_W_per_m_K": {"a": 2.2, "b": 2.0, "c": 1.4}, "frequency_below_which_heat_is_carried_in_100_nm_grains_cm-1": {"50%": 54, "90%": 106}, "percent_of_heat_by_the_lowest_three_branches_in_100_nm_grains": 60, "lattice_thermal_diffusivity_mm2_per_s": 1.9, "isochoric_heat_capacity_MJ_per_m3_K": 1.61, "heat_carriers": {"median_free_path_nm": 36, "median_speed_km_per_s": 1.9, "median_lifetime_ps": 18, "percent_of_heat_capacity_that_carries_half_the_heat": 0.84}, "frequency_below_which_heat_is_carried_cm-1": {"50%": 36, "90%": 85}, "percent_of_heat_by_frequency_cm-1": {"0 to 20": 28, "20 to 40": 25, "40 to 60": 22, "60 to 80": 13, "80 to 100": 5, "100 to 120": 3, "over 120": 4}, "percent_of_heat_by_branch": {"1": 24, "2": 32, "3": 18, "4": 13, "5": 5, "6": 4, "7 to 15": 6}, "modes_that_carry_the_most_heat": [{"branch": 1, "at": "q = (1/19, 0, 0)", "equivalent_wavevectors": 2, "frequency_cm-1": 8, "speed_km_per_s": 2.3, "lifetime_ps": 610, "percent_of_heat": 4.4}, {"branch": 1, "at": "q = (0, 1/13, 0)", "equivalent_wavevectors": 2, "frequency_cm-1": 11, "speed_km_per_s": 2.5, "lifetime_ps": 300, "percent_of_heat": 3.0}, {"branch": 2, "at": "q = (1/19, 0, 0)", "equivalent_wavevectors": 2, "frequency_cm-1": 12, "speed_km_per_s": 2.5, "lifetime_ps": 240, "percent_of_heat": 2.1}, {"branch": 3, "at": "q = (0, 0, 1/11)", "equivalent_wavevectors": 2, "frequency_cm-1": 21, "speed_km_per_s": 4.1, "lifetime_ps": 76, "percent_of_heat": 2.0}, {"branch": 3, "at": "q = (1/19, 0, 0)", "equivalent_wavevectors": 2, "frequency_cm-1": 18, "speed_km_per_s": 3.9, "lifetime_ps": 87, "percent_of_heat": 1.8}, {"branch": 1, "at": "q = (0, 0, 1/11)", "equivalent_wavevectors": 2, "frequency_cm-1": 10, "speed_km_per_s": 2.0, "lifetime_ps": 280, "percent_of_heat": 1.6}, {"branch": 3, "at": "q = (0, 1/13, 0)", "equivalent_wavevectors": 2, "frequency_cm-1": 23, "speed_km_per_s": 4.1, "lifetime_ps": 55, "percent_of_heat": 1.5}, {"branch": 1, "at": "q = (0, 1/13, −1/11)", "equivalent_wavevectors": 2, "frequency_cm-1": 12, "speed_km_per_s": 2.3, "lifetime_ps": 170, "percent_of_heat": 1.4}], "heat_capacity_weighted_anharmonic_linewidth_percent_of_frequency": 1.8, "cubic_forces_at_classical_thermal_displacements_percent_of_harmonic": 18, "four_phonon_percent_of_heat_carrying_phonons_scattering": 15, "tunnelling_percent_of_conductivity": 2}, "ground_state": {"method": "r²SCAN", "program": "dft", "energy_above_hull_meV_per_atom": 99, "magnetic_order": "none"}, "notes_on_the_results": {"notes": ["The direction of the lowest principal value lies 4° from the normal to a and b.", "The conductivity would be 19% higher without four-phonon scattering, and 1% lower in the relaxation-time approximation.", "Our own correction for the longest sound waves, which phono3py's mesh samples poorly, gives 13% of the conductivity.", "By the fitted force constants, the lowest optical mode at Γ is 39 cm⁻¹, moving the atoms mostly along a, with 67% of its kinetic energy on Cd and 15% on Sn; and the lowest mode of the waves that double the cell, at q = (0, 0, 1/2), is 27 cm⁻¹, moving the atoms mostly along a, with 88% of its kinetic energy on Cd. Under 40 cm⁻¹ the fit can be off by tens of cm⁻¹, and can hide a weak instability.", "A separate calculation of its harmonic spectrum, by frozen waves, found no imaginary mode at its own wavevectors.", "The remaining notes are on the crystal's structure and ground state.", "The ground state's bands, in r²SCAN, touch or overlap only slightly, and that functional can close a real gap."]}, "run_times": {"this_property": ["Drawing of randomly displaced supercells: 1 s on 4 vCPUs (Intel Xeon).", "r²SCAN single point, 242 runs: from 9 s (20 atoms, 32 k-points) to 64 s (30 atoms, 80 k-points) on 16 vCPUs (AMD EPYC), summing to 78 min.", "phono3py and FourPhonon, phonon Boltzmann transport with three-phonon scattering and randomly sampled four-phonon processes, after a fit of force constants to given forces (5 atoms, 2,717 three-phonon q-points): 8.9 min on 16 vCPUs (Intel Xeon).", "Together these used 23 vCPU-hours."]}}